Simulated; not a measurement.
{"formula": "K(NH3)2I", "space_group": "C2/c", "property": "orbital make-up of the electronic states", "method": {"name": "r²SCAN+rVV10, with Löwdin's projections of the states", "program": "our DFT code", "known_error": "In our tests on 61 crystals, our DFT code and VASP agreed within 0.05 eV on a centre and 1 point on a share nine times in ten, but another choice of orbitals often changes a share by 10 to 60% of itself, and typically moves a centre by 0.1 eV, or by 0.3 for an early metal's d and 0.7 for a metal's p."}, "notes": ["Our DFT code projects the states on free atoms' orbitals, made orthogonal by Löwdin's method, and our own script averages over energy, so counts and shares are approximate.", "A shell's centre is the mean energy of the middle 80% of its filled states, over all its element's atoms, and its marks are the means around their 10% and 90% points. Its count includes its share of the bonds, so a formally empty shell has one too.", "What a shell has below the lowest energy that is counted, as in the 2s bands of N, O and F, is left out, so its count can be short.", "Energies are from the valence-band top, and states are counted down to −12 eV, or −17 for K 3p. A shell may have gaps between its marks, so its centre is a mean and needn't be a level. Weight in a distant band can pull a mark far out, and the centre too.", "The shares of the highest filled and the lowest empty state are means over any states that are degenerate with them. Those within 0.3 eV can differ, since a flatter band nearby can outweigh that state.", "These states are calculated without spin–orbit coupling, which would split I 5p.", "The remaining notes are on the crystal's structure and ground state.", "The gap in r²SCAN+rVV10 is typically 20 to 30% too narrow, by our tests.", "With spin–orbit coupling a gap in r²SCAN+rVV10 is usually too narrow, so it needn't be nearer the real one than the gap without."], "caution": "Some of these results are doubtful; see the notes after them.", "structure": {"cell": {"a": 6.578, "b": 14.407, "c": 6.897, "beta": 120.76}, "sites": [["K", "4e", 0, 0.0028, 0.25], ["N", "8f", 0.1832, 0.1445, 0.6005], ["H", "8f", 0.0719, 0.1986, 0.5737], ["H", "8f", 0.2306, 0.34, 0.4831], ["H", "8f", 0.1923, 0.3531, 0.232], ["I", "4e", 0, 0.6146, 0.25]], "relaxed_in": "r²SCAN+rVV10", "starting_structure": "a calculated one from the Alexandria database"}, "values": {"filled_shells": {"K 3p": {"electrons_per_atom": 6.0, "centre_eV": -12.23, "lower_mark_eV": -12.4, "upper_mark_eV": -12.1}, "N 2p": {"electrons_per_atom": 4.3, "centre_eV": -4.56, "lower_mark_eV": -6.6, "upper_mark_eV": -1.4}, "H 1s": {"electrons_per_atom": 0.5, "centre_eV": -6.34, "lower_mark_eV": -6.6, "upper_mark_eV": -5.4}, "I 5p": {"electrons_per_atom": 5.7, "centre_eV": -0.43, "lower_mark_eV": -0.9, "upper_mark_eV": -0.1}}, "shares_within_0.3_eV_of_the_valence_band_top_percent": {"I 5p": 92, "N 2p": 6, "the rest": 1}, "shares_within_0.3_eV_of_the_conduction_band_bottom_percent": {"H 1s": 27, "N 2p": 2, "I 5p": 2, "the rest": 69}, "shares_of_the_highest_filled_state_percent": {"I 5p": 94, "N 2p": 5, "the rest": 1}, "shares_of_the_lowest_empty_state_percent": {"H 1s": 26, "N 2p": 2, "the rest": 73}}, "ground_state": {"method": "r²SCAN+rVV10", "program": "our DFT code", "energy_above_hull_meV_per_atom": 6, "magnetic_order": "none"}, "notes_on_the_results": {"notes": ["The highest energy at which K 3p holds most of the states is −11.93 eV, and the next band begins 1.25 eV above that.", "The rest of the states lies in shells that aren't named, such as most elements' outer s, or in no orbital, as between the atoms. At the conduction-band bottom it is so large that the named shells are a poor description. Most metals' empty p shells aren't projected on, so their neighbours' counts and shares take in part of that weight."]}, "run_times": {"this_property": ["Our DFT code, r²SCAN+rVV10 single point with density of states (20 atoms, 5×5×5 k-mesh, 10×10×10 k-mesh for the density of states): 32 s on 16 vCPUs (Intel Xeon)."]}}